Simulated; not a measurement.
{"kind": "the pinning of a ferroelectric domain wall by a point defect", "material": "AlN", "phase": "wurtzite (P6₃mc), whose non-polar parent has flat hexagonal layers. That phase is assumed, and needn't be the stable one, nor switch in practice", "condition": "on its own relaxed lattice", "wall": "180° wall on (10-10), the zigzag inversion boundary IDB*", "defect": "Ga in place of Al, neutral", "site": "at (0.333, 0.667, 0) of the non-polar parent's cell", "method": "Plane-wave PAW DFT at 0 K, with no applied field and no zero-point energy, in our DFT code, whose builds are named with the runs below. The main method is r²SCAN+rVV10, on whose forces the structures were relaxed. The periodic cell has 216 sites and two walls, and is 24 Å long. Its vectors are held at the clean cell's, midway through a step. The defect repeats every 9.3 Å along the wall, one to 93 Å², and every energy is for that area. One wall was put at 4 places, 2.7 Å apart. At each, the defect began on its own site, wherever the switching had carried that, and its diffusion wasn't searched. Deep in a domain the defect lies 7.2 Å or more from either wall. Each time DFT relaxed it, the learned potential PET-MAD then relaxed 11 shaken copies, and DFT tried the lowest other forms that it found, and those from the wall's other places, if any. A wall's stated distance leaves out any slide or lean of under a fifth of a step. At its lowest place, the host's moves and any empty site count from a clean cell whose wall lies only about there, which can shift them by 0.1 Å or more. A climbing elastic band joins each place to the next. It began on the clean wall's path, and on another too where PET-MAD found a lower one from other orders of the moving rows. The wall was held flat, so that all the rows of atoms in one plane reverse together, and PET-MAD proposed the band's steps. A wall that moves row by row meets lower barriers. The values in r²SCAN, PBEsol, LDA and HSE06 are single points on the main method's structures, stretched to each one's own lattice, which tend to agree better than separate relaxations would. Our DFT code's energies are on a shifted 2×2×1 k-mesh, at a cutoff of 540 eV (510 in HSE06). Its search for lower electronic states was on for each of those points, which were closed shells, without spin.", "numerical_checks": "For 55 cases in AlN, GaN and ZnO, a cell of 1.5 or 2 times the area, with longer columns, changed 54 bindings by 0.012 eV on average (7% of their mean size, and 0.15 eV at most, though some under 0.04 eV rose by half or more), and one by 0.22 eV, or 46% (GaN's N vacancy with a charge of +3, which took another form in the wider cell). But the barrier through the defect, less the clean wall's, fell in 46 of the 47 that have one, on average by about 100% of its mean size, and in nine enough to change its sign. For three defects in PbTiO₃, at 2.25 times the area, those two changes were 27% and 87%. For six at HfO₂'s Pbca wall, at twice the area, they were 7% and 104%, and for a charged vacancy the second changed sign. At another of HfO₂'s (010) walls three bindings fell by 8 to 38%, most for a charged vacancy that had held the wall partway through a step. So barriers, and such bindings, hold only for the cell that is named. Other walls of fluorites, and the niobates, hadn't been compared so. In 16 cases VASP's bindings on the same structures differed by 4% on average. Three times as many shaken copies changed none of 15 defects in AlN, HfO₂ and PbTiO₃ by over 1 meV, but shakes can miss a lower form altogether. Only fluorites can have had such starts, and the method says if they did. ", "series": ["The 180° wall on (10-10), the zigzag inversion boundary IDB*, in AlN, on its own relaxed lattice, with a defect at (0.333, 0.667, 0) of the non-polar parent's cell, in a supercell of 216 sites, changing the defect", "The 180° wall on (10-10), the zigzag inversion boundary IDB*, in AlN, with Ga in place of Al, neutral, at (0.333, 0.667, 0) of the non-polar parent's cell, changing the cell's width"], "lab_check": "No measured barrier or binding energy was found, nor any directly measured wall energy, so those are unchecked. The main method met five of six marks on walls' structure and gap, which were set beforehand. At GaN's (10-10) wall one domain's Ga layers lie 7.5 pm along c from the other's N layers, against a measured 8 ± 1 (7% less), and the wall expands by 4.7 pm, against 0 ± 4, which is the miss (1.7% of the planes' spacing; Labat et al., doi:10.1021/acsnano.5b03857). That plane is lower than (11-20), as is seen. The gap there is unchanged within 0.4%, where luminescence suggests a fall of 0.55% (arXiv:1607.04036). That met its mark only barely, so small changes of a gap shouldn't be trusted. In GaN with 31% Sc, the steps between facing columns are 2% larger for the metals, and 15% smaller for N, than those imaged in a film that its authors modelled at that share (arXiv:2312.08645).", "frame": "The wall lies in the xy plane, with the domain A above it and B below, and a step moves it upwards, so that B grows. From the non-polar parent, A's cations are shifted against its anions towards +x, and B's towards −x, and at a 90° wall both towards +z as well. A row is a line of atoms along x.", "meanings": "The binding energy is how far the lowest of the wall's places lies below the defect deep in the domain that it prefers. It's about zero or negative for a defect that repels the wall. The highest climb is the largest rise from any place to a later one as the wall passes, where steps beyond those calculated are taken to have the clean barrier.", "binding_energy_eV": {"r²SCAN+rVV10": 0.001, "r²SCAN": 0.001, "PBEsol": 0.001, "LDA": 0.001, "HSE06": 0.001}, "energy_deep_in_B_less_that_deep_in_A_eV": {"r²SCAN+rVV10": 0.0, "r²SCAN": 0.0, "PBEsol": 0.0, "LDA": 0.0, "HSE06": 0.0}, "clean_wall's_barrier_eV": {"r²SCAN+rVV10": 3.109, "r²SCAN": 3.11, "PBEsol": 2.868, "LDA": 2.976, "HSE06": 3.071}, "barrier_of_the_step_through_the_defect_upwards_and_downwards_eV": {"r²SCAN+rVV10": [3.192, 3.171], "r²SCAN": [3.195, 3.175], "PBEsol": [2.942, 2.922], "LDA": [3.05, 3.034], "HSE06": [3.155, 3.138]}, "highest_climb_to_pass_the_defect_upwards_and_downwards_eV": {"r²SCAN+rVV10": [3.241, 3.242], "r²SCAN": [3.243, 3.244], "PBEsol": [2.983, 2.984], "LDA": [3.097, 3.098], "HSE06": [3.201, 3.202]}, "agreement": "Every method puts the defect's binding energy to the wall within 0.02 of zero. The methods agree on the sign of the barrier of the step through the defect, as the mean of its two directions, less the clean wall's, and span 16% of the largest value. The methods agree on the sign of the highest climb to pass the defect, in the harder direction, less the clean wall's barrier, and span 13% of the largest value.", "as_the_wall_passes": {"states": ["defect deep in A", "wall 3.6 Å below the defect", "top of band 1", "wall 0.9 Å below the defect", "top of band 2", "wall 1.8 Å above the defect", "top of band 3", "wall 4.5 Å above the defect", "defect deep in B"], "energies_eV": {"r²SCAN+rVV10": [0.0, 0.002, 3.193, 0.048, 3.241, 0.069, 3.148, -0.001, 0.0], "r²SCAN": [0.0, 0.002, 3.193, 0.048, 3.243, 0.068, 3.149, -0.001, 0.0], "PBEsol": [0.0, 0.003, 2.943, 0.041, 2.983, 0.061, 2.903, -0.001, 0.0], "LDA": [0.0, 0.004, 3.054, 0.046, 3.097, 0.062, 3.012, -0.001, 0.0], "HSE06": [0.0, 0.002, 3.149, 0.046, 3.201, 0.063, 3.106, -0.001, 0.0]}}, "in_r²SCAN+rVV10": {"clean_wall_energy_mJ_per_m2": 257, "single_domain": {"lattice_Å": {"a": 3.104, "c": 4.973}, "change_of_polarisation_as_the_wall_passes_by_Berry_phases_µC_per_cm2": 269.7}, "deep_in_A": {"Ga in place of Al": {"distances_to_the_nearest_counter_ions_Å": [1.94, 1.94, 1.94, 1.95, 3.08], "Bader_charge": 1.66}, "furthest_move_of_a_host_atom": "N, by 0.06 Å"}, "deep_in_B": {"Ga in place of Al": {"distances_to_the_nearest_counter_ions_Å": [1.94, 1.94, 1.94, 1.95, 3.08], "Bader_charge": 1.66}, "furthest_move_of_a_host_atom": "N, by 0.06 Å"}, "at_the_lowest_of_the_wall's_places": {"Ga in place of Al": {"distances_to_the_nearest_counter_ions_Å": [1.93, 1.94, 1.94, 1.95, 3.08], "Bader_charge": 1.66}, "furthest_move_of_a_host_atom": "N, by 0.06 Å"}}, "from_the_last_filled_level_to_the_first_empty_one_on_the_k-mesh_deep_in_A_deep_in_B_and_at_the_lowest_place_eV": {"r²SCAN+rVV10": [5.49, 5.49, 5.49], "HSE06": [6.25, 6.25, 6.25], "with_the_walls_and_no_defect": {"r²SCAN+rVV10": 5.5, "HSE06": 6.26}}, "structure_in_r²SCAN+rVV10": {"about": "The atoms within 3.9 Å of the defect at the lowest of the wall's places, in Å from it.", "atoms": ["Ga 0.000 0.000 0.000", "N 0.612 1.589 0.919", "N 0.612 -1.590 0.919", "N 0.612 0.000 -1.839", "N -1.950 0.000 -0.002", "Al -2.495 -1.559 0.894", "Al -2.495 1.558 0.894", "Al -2.492 -0.001 -1.803", "Al 2.501 1.555 0.892", "Al 2.500 -1.556 0.892", "N 3.081 0.000 -0.002", "Al 2.503 -0.001 -1.799", "Al 0.007 3.110 0.000", "Al 0.007 -3.110 0.001", "Al 0.006 1.556 -2.699", "Al 0.006 -1.557 -2.699", "Al 0.004 1.556 2.704", "Al 0.003 -1.556 2.704", "N 0.584 0.000 3.561", "N -1.885 1.553 2.684", "N -1.885 -1.552 2.684", "N 0.594 3.102 -1.794", "N -1.892 3.102 -0.002", "N 0.594 -3.104 -1.794", "N -1.893 -3.103 -0.002", "N -1.892 1.551 -2.691", "N -1.892 -1.552 -2.691"]}, "run_times": ["r²SCAN+rVV10 relaxation of the unit cell in our DFT code, with starts or steps proposed by the learned potential PET-MAD, and its Berry phases (4 atoms): 26 s on 8 vCPUs (AMD EPYC).", "r²SCAN+rVV10 relaxations and elastic bands of a clean wall in our DFT code, with starts or steps proposed by the learned potential PET-MAD (36 atoms): 259 s on 8 vCPUs (AMD EPYC).", "r²SCAN+rVV10 single points in our DFT code, with a search for lower electronic states, 3 runs (36 to 216 atoms): 39 to 576 s each on 8 vCPUs (AMD EPYC).", "r²SCAN+rVV10 relaxations and elastic bands of the clean wall in the defect's cell, in our DFT code, with starts or steps proposed by the learned potential PET-MAD (216 atoms): 1,138 s on 16 vCPUs (AMD EPYC).", "r²SCAN+rVV10 relaxations of the defect with the wall at one place, in our DFT code, with starts or steps proposed by the learned potential PET-MAD, 6 runs (216 atoms): 110 to 127 s each on 8 vCPUs (AMD EPYC).", "r²SCAN+rVV10 relaxations in our DFT code, where the defect's forms at the wall's places differed, from each other's: 5 s on 8 vCPUs (AMD EPYC).", "r²SCAN+rVV10 elastic bands of one step of the wall, in our DFT code, with starts or steps proposed by the learned potential PET-MAD, 3 runs (216 atoms): 864 to 877 s each on 8 vCPUs (AMD EPYC).", "r²SCAN relaxation of the unit cell in our DFT code, with starts or steps proposed by the learned potential PET-MAD, and its Berry phases (4 atoms): 22 s on 8 vCPUs (AMD EPYC).", "r²SCAN single points in our DFT code, with a search for lower electronic states, 2 runs (216 atoms): 166 to 304 s each on 8 vCPUs (AMD EPYC).", "PBEsol relaxation of the unit cell in our DFT code, with starts or steps proposed by the learned potential PET-MAD, and its Berry phases (4 atoms): 20 s on 8 vCPUs (AMD EPYC).", "PBEsol single points in our DFT code, with a search for lower electronic states, 2 runs (216 atoms): 149 to 321 s each on 8 vCPUs (AMD EPYC).", "LDA relaxation of the unit cell in our DFT code, with starts or steps proposed by the learned potential PET-MAD, and its Berry phases (4 atoms): 17 s on 8 vCPUs (AMD EPYC).", "LDA single points in our DFT code, with a search for lower electronic states, 2 runs (216 atoms): 111 to 195 s each on 8 vCPUs (AMD EPYC).", "HSE06 relaxation of the unit cell in our DFT code, with starts or steps proposed by the learned potential PET-MAD (4 atoms): 19 s on 8 vCPUs (AMD EPYC).", "HSE06 single points in our DFT code, with a search for lower electronic states, 2 runs (216 atoms): 57 to 102 s each on one H200."]}